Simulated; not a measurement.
{"formula": "Sr3CaPd", "space_group": "C2/m", "property": "Bader charges", "method": {"name": "r²SCAN, with Bader's analysis of the density", "program": "our DFT code", "known_error": "In our tests on over 100 crystals, our DFT code's and VASP's mean charges of an element differed by 0.01 e in the median, and by about 0.3 e at most, in perchlorates, where our DFT code's match a calculation with all the electrons."}, "notes": ["Sites are numbered by element in the order of the structure's list, and are given only where an element's atoms differ by 0.05 e or more.", "A Bader charge is not an oxidation state: in a salt it's usually smaller, and in an alloy it also counts how the atoms share the space.", "Our own script averages the atoms' charges, and gives any maximum of the density on a bond between two like atoms of a non-metal or metalloid to those atoms.", "Electrons between the atoms, as in an electride, count as an atom's unless the density has a maximum there."], "structure": {"cell": {"a": 14.765, "b": 8.456, "c": 7.374, "beta": 109.84}, "sites": [["Sr", "2a", 0, 0, 0], ["Sr", "2b", 0, 0.5, 0], ["Sr", "4h", 0, 0.2396, 0.5], ["Sr", "4i", 0.2507, 0, 0.5051], ["Ca", "4e", 0.25, 0.25, 0], ["Pd", "4i", 0.1355, 0, 0.7696]], "relaxed_in": "r²SCAN", "starting_structure": "a calculated one from the Open Quantum Materials Database"}, "values": {"mean_charges_e": {"Sr": 0.62, "Ca": 0.91, "Pd": -2.77}, "charges_of_unlike_sites_e": {"Sr1": 1.0, "Sr2": -0.44, "Sr3": 0.92, "Sr4": 0.66}, "mean_basin_volumes_Å3": {"Sr": 41.5, "Ca": 29.0, "Pd": 63.1}}, "ground_state": {"method": "r²SCAN", "program": "our DFT code", "energy_above_hull_meV_per_atom": 29, "magnetic_order": "none"}, "run_times": {"this_property": ["Our DFT code, r²SCAN single point with Bader charges (10 atoms, 216 k-points): 12 s on 16 vCPUs (AMD EPYC)."]}}